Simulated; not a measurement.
{"formula": "Ni2P", "space_group": "Fm-3m", "property": "optical response and colour of a metal", "method": {"name": "r²SCAN", "program": "dft", "known_error": "In our tests on 21 metals, its reflectance near 633 nm missed the measured one by 4 percentage points in the median, but by 19 to 28 in copper, TiN and AuAl₂, and in an earlier test by 38 in VN."}, "notes": ["The spectrum is that of independent particles, without local fields or spin–orbit coupling. The free electrons' damping isn't calculated, but taken as 0.1 eV. The transitions between bands are smeared by 0.1 eV, and their lifetimes, which would smooth peaks and dips, are left out.", "A reflectance is a flat surface's at normal incidence, and the colour is that of its mirror reflection in daylight. They and ε are means over polarisations. The film is free-standing and has that mean ε, and the sunlight is AM1.5G. The sphere is far smaller than the wavelength, and a value for a range is a mean over photon energy. The dip is the lowest clear local minimum from 390 to 750 nm, and its place is only rough.", "The lowest plasmon is taken as the first energy at which ε₁ rises through zero with an ε₂ under 2, or under 5 if that zero is sharp. The strongest peak of energy loss can lie far higher. Over 8 eV ε₁ often grazes zero, so the plasmon can be many eV wide, and another zero could have counted. Its energy hasn't been tested against measurement."], "values": {"unscreened_plasma_energy_of_free_electrons_eV": 6.78, "lowest_plasmon_eV": 21.47, "interband_onset_eV": null, "reflectance_percent": {"450 nm": 43, "550 nm": 40, "633 nm": 50, "650 nm": 53}, "permittivity_at_633_nm": {"ε1": -3.4, "ε2": 8.4}, "dip_in_reflectance": {"wavelength_nm": 570, "reflectance_percent": 39}, "interband_ε2": {"0.5 eV": 37, "0.75 eV": 14, "1 eV": 8.7, "1.25 eV": 8.9, "1.5 eV": 9.1, "2 eV": 7.6, "3 eV": 9.1, "5 eV": 5.6}, "plasmonic_quality_−ε1/ε2_at_633_nm": 0.4, "colour_CIELAB": {"L*": 71, "a*": 4, "b*": -1, "C*": 5}, "sunlight_absorbed_by_an_opaque_piece_percent": 37, "daylight_through_a_10_nm_film_percent": 42, "absorption_of_a_small_sphere_in_water_um2_per_um3": {"400 to 700 nm": 24, "700 to 1350 nm": 7.2}, "mean_interband_ε2_from_800_to_2500_nm": 13}, "structure": {"cell": {"a": 5.202}, "sites": [["Ni", "8c", 0.25, 0.25, 0.25], ["P", "4a", 0, 0, 0]], "relaxed_in": "r²SCAN", "starting_structure": "a calculated one from the Alexandria database"}, "ground_state": {"method": "r²SCAN", "program": "dft", "energy_above_hull_meV_per_atom": 0, "magnetic_order": "none"}, "notes_on_the_results": {"notes": ["The mean ε₁ first rises through zero at 2.13 eV, but with an ε₂ of 8.5 that is too damped to count as a plasmon. The lowest zero that is sharp, or has little loss, is the plasmon at 21.47 eV.", "Up to 8 eV, the mean ε₂ of the transitions between bands has local peaks of 11 at 2.5 eV, 11 at 3.8 eV and 7.0 at 6.3 eV. It is already over 1 at 0.3 eV, the lowest energy that is looked at, so no onset is given. A clear window, in which it stays under 1 just above the plasmon, is looked for only where the plasmon lies under 5 eV.", "Between 0.5 and 5 eV, a small sphere of it in water absorbs with its most prominent peak at 4.92 eV, where its cross-section for each volume is 77 μm² per μm³ and ε is −1.2 + 5.9i. The sphere's plasmon needs ε₁ near −3.5 and a small ε₂."]}, "run_times": {"this_property": ["r²SCAN single point with independent-particle optics (3 atoms, 12×12×12 k-mesh, 45 bands, k·p interpolation between the k-points): 21 s on 4 vCPUs (AMD EPYC)."]}}